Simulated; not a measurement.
{"formula": "CsNa2BSeS2", "space_group": "Pmmn", "property": "refractive index and optical absorption", "method": {"name": "r²SCAN+rVV10 by independent particles, moved to HSE06's gap, without excitons, local fields, phonons or spin–orbit coupling", "program": "dft", "known_error": "In our tests on 54 crystals with direct gaps over 1.2 eV, it missed the refractive index measured below the gap by 3% on average, while Abbe numbers were about a quarter too high, and absorption near the edge was often only half the measured."}, "notes": ["Local fields, which are strong in a molecule or a molecular ion, would lower the index most along its bonds, and can halve the birefringence.", "The onsets share the error of HSE06's gap. In our tests on 150 semiconductors to which it gave 1 to 4 eV, HSE06 missed the measured gap by 0.3 eV on average, and was up to about 1 eV too narrow in ionic ones.", "Coordinates of k are in the reciprocal axes of the conventional cell.", "The remaining notes are on the crystal's structure and ground state.", "The gap in r²SCAN+rVV10 is typically 20 to 30% too narrow, by our tests."], "caution": "Some of these results are doubtful; see the notes after them.", "structure": {"origin_choice": 2, "cell": {"a": 7.079, "b": 7.357, "c": 6.903}, "sites": [["Cs", "2a", 0.25, 0.25, 0.1133], ["Na", "4e", 0.25, 0.5218, 0.6284], ["B", "2b", 0.25, 0.75, 0.2468], ["Se", "2b", 0.25, 0.75, 0.9622], ["S", "4f", 0.5277, 0.25, 0.6192]], "relaxed_in": "r²SCAN+rVV10", "starting_structure": "a calculated one from the Open Quantum Materials Database"}, "values": {"refractive_index_at_long_wavelengths": 1.94, "electronic_permittivity": 3.77, "refractive_index_at_589_nm": 2.01, "refractive_index_at_589_nm_by_polarisation": {"along a": 2.06, "along b": 1.85, "along c": 2.11}, "birefringence_at_long_wavelengths": 0.212, "birefringence_at_589_nm": 0.253, "abbe_number": 18, "onset_of_direct_absorption_at_1_per_μm_eV": 4.18, "onset_above_band_gap_eV": 0.96, "onset_of_direct_absorption_at_10_per_μm_eV": 4.25, "direct_absorption_at_589_nm_per_μm": 0, "efficiency_of_an_ideal_solar_cell_0.5_μm_thick_by_direct_absorption_percent": 0.5}, "ground_state": {"method": "r²SCAN+rVV10", "program": "dft", "energy_above_hull_meV_per_atom": 8, "magnetic_order": "none"}, "notes_on_the_results": {"notes": ["Every transition is moved up by 0.64 eV, which makes the least direct gap 3.34 eV, as in HSE06. The band gap in HSE06 is 3.22 eV, and without phonons nothing is absorbed between the two.", "The transition across r²SCAN+rVV10's least direct gap, at the zone-boundary point k = (0, 0, 0.5), is forbidden or nearly so: its Kane energy 2|p|²/m is under 0.01 eV. The first transition at that point whose mean Kane energy is 1 eV or more lies 1.44 eV higher.", "Direct absorption that is under 1 per μm, but can still matter in a thick piece, begins at the least direct gap of 3.34 eV.", "Some polarisation reaches 1 per μm at 3.51 eV, but from 3.92 to 4.10 eV none does, and only at 4.28 eV do they all. By axis, it is first reached at 3.51 eV along a, 4.28 eV along b and 4.14 eV along c. In between, the strongest absorption falls back to 0.95 per μm, at 4.08 eV.", "Up to 10 eV, the mean ε₂, smoothed by 0.1 eV, has peaks of 4.5 at 4.8 eV, 4.9 at 6.8 eV, 4.4 at 8.4 eV and 4.5 at 9.6 eV.", "A weaker band lies below the main absorption, and the onset at 1 per μm may be either's."]}, "run_times": {"this_property": ["HSE06 single point with band energies (14 atoms, 36 k-points, bands at 7 k-points): 24 s on 16 vCPUs (Intel Xeon).", "r²SCAN+rVV10 single point with independent-particle optics (14 atoms, 54 k-points, 124 bands, k·p interpolation between the k-points): 43 s on 4 vCPUs (Intel Xeon).", "r²SCAN+rVV10 single point with independent-particle optics (14 atoms, 54 k-points, 1 k-point for the optics, 29 empty bands): 21 s on 4 vCPUs (Intel Xeon).", "Together these used 11 vCPU-minutes."]}}